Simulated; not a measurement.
{"formula": "Ba6IrPtAg2", "space_group": "R3", "property": "Bader charges", "method": {"name": "r²SCAN, with Bader's analysis of the density", "program": "our DFT code", "known_error": "In our tests on over 100 crystals, our DFT code's and VASP's mean charges of an element differed by 0.01 e in the median, and by about 0.3 e at most, in perchlorates, where our DFT code's match a calculation with all the electrons."}, "notes": ["A Bader charge is not an oxidation state: in a salt it's usually smaller, and in an alloy it also counts how the atoms share the space.", "Our own script averages the atoms' charges, and gives any maximum of the density on a bond between two like atoms of a non-metal or metalloid to those atoms.", "Electrons between the atoms, as in an electride, count as an atom's unless the density has a maximum there.", "The values leave out spin–orbit coupling."], "structure": {"cell": {"a": 8.18, "c": 21.671}, "sites": [["Ba", "9b", 0.0002, 0.3887, 0], ["Ba", "9b", 0.0125, 0.6174, 0.4972], ["Ir", "3a", 0, 0, 0.744], ["Pt", "3a", 0, 0, 0.2446], ["Ag", "3a", 0, 0, 0.445], ["Ag", "3a", 0, 0, 0.946]], "relaxed_in": "r²SCAN", "starting_structure": "a calculated one from the Alexandria database"}, "values": {"mean_charges_e": {"Ba": 1.07, "Ir": -1.97, "Pt": -1.71, "Ag": -1.36}, "mean_basin_volumes_Å3": {"Ba": 36.7, "Ir": 44.1, "Pt": 44.5, "Ag": 55.0}}, "ground_state": {"method": "r²SCAN", "program": "our DFT code", "energy_above_hull_meV_per_atom": 80, "magnetic_order": "none"}, "run_times": {"this_property": ["Our DFT code, r²SCAN single point with Bader charges (10 atoms, 6×6×6 k-mesh): 30 s on 16 vCPUs (Intel Xeon)."]}}